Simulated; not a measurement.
{"formula": "Co4Pt3", "space_group": "I4/mmm", "property": "relaxed structure and formation energy", "method": {"name": "r²SCAN", "program": "dft", "known_error": "On magnetic metals in our tests, it missed measured formation enthalpies by 0.08 eV per atom and volumes by 2% on average. Its competing phases and elements may have used one too. Put on one zero, their energies agreed within 0.13 meV per atom in nine of ten, but about one magnetic run in fifty ended in another state."}, "notes": ["A learned potential took the relaxation's first steps, and DFT finished it. No distortion of lower symmetry was looked for, except any that an order of spins or orbitals brings, so the crystal may be unstable against one.", "The values with spin–orbit coupling rest on a further run, with no atom moved and the spins started along c. All the others leave it out.", "The hull is built from a list of measured and predicted phases of these elements, in the same method. Most of those were relaxed by a learned potential and then loosely by DFT, which in a few left the potential's cell as it was.", "In our tests the cohesive energies of 22 transition metals missed by 0.4 eV per atom on average, and a compound carries its elements' errors in proportion.", "The states at the Fermi level are averaged over about 0.1 eV.", "A label such as Co1 counts that element's sites, in the structure's order.", "The formation energy is relative to ferromagnetic fcc Co (lower in r²SCAN than its usual form) and fcc Pt.", "Our list of phases has no other structure of this formula, so none was compared.", "r²SCAN puts the magnetic metals Cr, Fe and Co too low in energy beside many of their compounds, so one that has been made can seem unstable, most of all where that element is among its competing phases. In our tests, the formation energies of CoSb, Co₂P, Zr₂Co, HfCo₂, FeGe, FeSi and Cr₃Si lay about 0.1 to 0.2 eV per atom above measured ones, but those of Pt's alloys with Cr or Fe (CrPt₃, FePt, FePt₃ and Fe₃Pt) lay about as far below.", "r²SCAN can give a metal moments that are too large, or that the real one lacks, and can choose the wrong order."], "values": {"formation_energy_eV_per_atom": -0.061, "energy_above_hull_meV_per_atom": 71, "cohesive_energy_eV_per_atom": 5.2, "band_gap_eV": 0.0, "states_at_fermi_level_per_eV_per_atom": 0.76, "unenhanced_sommerfeld_coefficient_mJ_per_K2_per_mol_of_atoms": 1.8, "density_g_per_cm3": 15.13, "volume_Å3_per_atom": 12.87, "magnetic_order": "ferromagnetic", "kind_of_order_is_decided_in_this_method": true, "net_moment_μB_per_formula_unit": 8.78, "formation_energy_with_spin_orbit_eV_per_atom": -0.053, "band_gap_with_spin_orbit_eV": 0.0, "states_at_fermi_level_with_spin_orbit_per_eV_per_atom": 0.79, "dimensions_of_bonding": 3, "is_polar": false, "nearest_neighbours_Å": {"Co–Co": 2.45, "Co–Pt": 2.62}, "neighbours": {"Co1": "8 Co (4 at 2.45 and 4 at 2.68 Å) and 4 Pt at 2.62 Å [cuboctahedron]", "Co2": "8 Co (4 at 2.45 and 4 at 2.68 Å) and 4 Pt at 2.65 Å [cuboctahedron]", "Pt1": "8 Co at 2.65 Å and 4 Pt at 2.68 Å [cuboctahedron]", "Pt2": "4 Co at 2.62 Å and 8 Pt (4 at 2.68 and 4 at 2.85 Å) [cuboctahedron]"}, "lowest_mixture_of_other_formulas": [{"formula": "Co2Pt3", "space_group": "I4/mmm", "share_of_atoms": 0.51, "formation_energy_eV_per_atom": -0.147, "structure_is_from": "Alexandria"}, {"formula": "Co3Pt", "space_group": "P6_3/mmc", "share_of_atoms": 0.49, "formation_energy_eV_per_atom": -0.117, "structure_is_from": "the Materials Project"}], "energy_above_that_mixture_meV_per_atom": 71}, "structure": {"cell": {"a": 2.675, "c": 25.184}, "sites": [["Co", "4e", 0, 0, 0.1354], ["Co", "4e", 0, 0, 0.4263], ["Pt", "2a", 0, 0, 0], ["Pt", "4e", 0, 0, 0.2924]], "relaxed_in": "r²SCAN", "before_relaxation": {"source": "a calculated one from the Alexandria database", "space_group": "I4/mmm", "cell": {"a": 2.691, "c": 25.396}, "sites": [["Co", "4e", 0, 0, 0.135], ["Co", "4e", 0, 0, 0.4263], ["Pt", "2a", 0, 0, 0], ["Pt", "4e", 0, 0, 0.2923]]}}, "notes_on_the_results": {"notes": ["The relaxed crystal is itself among the listed phases, one from Alexandria."]}, "run_times": {"relaxation_and_ground_state": ["The learned potential PET-OMat, first guess at the structure, which DFT may not use (7 atoms): 15 s on 4 vCPUs (AMD EPYC).", "r²SCAN single point, 15 runs: from 7 s (7 atoms, 121 k-points, spin-polarised) to 2.6 min (28 atoms, 144 k-points, spin-polarised, light settings) on 4 vCPUs, summing to 7.2 min.", "r²SCAN single point, 11 runs (14 atoms, spin-polarised): from 13 s (256 k-points, light settings) to 55 s (324 k-points, light settings) on 16 vCPUs (AMD EPYC), summing to 4.8 min.", "r²SCAN relaxation (7 atoms, 400 k-points, spin-polarised, 6 steps): 22 s on 4 vCPUs (Intel Xeon 6975P-C).", "r²SCAN relaxation, 4 runs (spin-polarised): from 25 s (14 atoms, 196 k-points, 8 steps) to 64 s (14 atoms, 484 k-points, 12 steps) on 16 vCPUs (AMD EPYC), summing to 3.2 min.", "r²SCAN single point (7 atoms, 484 k-points, spin-polarised, light settings): 45 s on 4 vCPUs (AMD EPYC).", "r²SCAN single point with band energies (7 atoms, 968 k-points, bands at 218 k-points, spin-polarised): 49 s on 4 vCPUs (Intel Xeon 6975P-C).", "r²SCAN single point with density of states (7 atoms, 288 k-points, 2,304-point k-mesh for the density of states, spin-polarised): 28 s on 4 vCPUs (Intel Xeon 6975P-C).", "r²SCAN+SOC single point with density of states (7 atoms, 288 k-points, 2,304-point k-mesh for the density of states): 73 s on 16 vCPUs (AMD EPYC).", "Together these used 3.1 vCPU-hours."]}}